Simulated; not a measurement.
{"property": "capture of carriers at a defect's level", "host": "β-Ga₂O₃", "formula": "Ga2O3", "space_group": "C2/m", "defect": "Be on a site of Ga next to Be on a site of Ga", "symbol": "Be_Ga–Be_Ga", "level": "(+1/0)", "lies_on": "site 1 of Ga's 2 kinds (4 O at a mean 1.84 Å in the crystal) and site 1 of Ga's 2 kinds (4 O at a mean 1.84 Å in the crystal)", "series": ["Capture at the levels of Be_Ga–Be_Ga in β-Ga₂O₃", "Capture at the (+1/0) level of Be_Ga in β-Ga₂O₃, alone and with a neighbouring defect"], "method": "Every value is calculated by DFT, and not measured, in our plane-wave PAW DFT code. Each is under its method's name: the screened hybrid HSE06; DD-r²SCAN, which is r²SCAN with a share of 1/ε∞ = 0.265 of unscreened exact exchange; the middle-range hybrid HISS; or plain r²SCAN, whose gap is too narrow. The cell has 170 sites, on r²SCAN's lattice, with one mean-value k-point and smooth cutoffs centred on 510 eV (HSE06 and HISS) and 540 eV (DD-r²SCAN and r²SCAN). Each charge's start came from a search of many sites, shapes and spins in r²SCAN and HSE06, on an earlier build. HSE06 relaxed those starts. To find two states that a downhill path joins, one charge's structure is then given the other charge and relaxed. Each method relaxed both states at those spins, and followed each along the line through the minima, with closed shells kept unpolarised. Lower electronic states were searched for at both minima's structures, and not at the other points. The points take a looser SCF tolerance than the default, which moved a test's energy by under 0.2 meV. Where the carrier leaves its orbital on the defect, the difference of the two curves is extended as a straight line. Levels have Kumagai and Oba's correction (Phys. Rev. B 89, 195205), and count from that method's own band edges. The ions beyond the cell are added, as a second vibration that a point charge displaces, to the relaxation energies, Huang–Rhys factors, light, barriers and cross-sections. Cross-sections follow Alkauskas, Yan and Van de Walle (Phys. Rev. B 90, 075202), on each method's anharmonic curves. All take HSE06's electron–phonon coupling with the bands within 26 meV of the edge, uncorrected for the cell's charge, and a point charge's Sommerfeld factor at HSE06's harmonic mean mass. That analysis is by our own code. There is no spin–orbit coupling, dispersion term, vibrational entropy or narrowing of the gap by vibrations.", "lab_check": {"result": "This kind missed most of the marks that were set before it was compared with measurements. Only its levels passed. The figures are HSE06's, mostly for Si, Ge and GaN, and no gate oxide or silicon nitride was checked.", "levels": "Passed in HSE06 and DD-r²SCAN, and missed in the other two. 55 of 57 were found, and missed by 0.13 eV on average (10% of the gap), and by up to 0.67. DD-r²SCAN's missed by 0.13, HISS's by 0.18 and r²SCAN's by 0.28. Differences within a host missed by 0.14 eV, which is 90% of their mean size, though those over 0.2 eV had the right sign in 93% of pairs. The only three in oxides (Ga₂O₃ and ZnO) were all about 0.4 eV too shallow (34 to 71% of their depth). HSE06's gaps of GaN and AlN are 8% too narrow, and the other hybrids' 5 to 16% too wide. Oxides' gaps may be further off.", "relaxation_energies": "Missed. 20 were too large by 0.17 eV on average (53% of the measured mean), as an offset and not a factor, and the other hybrids' were larger still. In GaN about 0.07 eV of that comes from how the measured ones are defined. Changes within a host were good to 28%, and those over 0.1 eV had the right sign in 96% of pairs. Ten phonon energies were 37% too low, largely as they leave out the ions beyond the cell.", "light": "Missed. All 16 energies were too low, by 0.45 eV on average (17%; DD-r²SCAN's missed by 12% and HISS's by 11%) and by up to 1.3 in ZnO, though changes over 0.2 eV within a host all had the right sign. Ten widths in GaN were within 11% on average, but their order was unreliable.", "cross_sections": "Missed badly. 30 of 44 got a value. The 16 that release under three times their relaxation energy were off by a median factor of 10, and by up to 10⁵. The other 14 were off by a median factor of about 6,000, and by up to 10¹⁰ or more, nearly all too low, as were all 7 at attractive centres.", "barriers": "Missed. The cross-sections' own had a value for only 11, which missed by 0.02 eV on average, or as much as their size. Of the 16 classical barriers on the curves, 8 were under 0.1 eV, and the rest were 0.12 to 2.3 eV. So a high barrier or a small cross-section here doesn't show that the real capture is slow."}, "known_error": "A random sample, of 69 levels of 25 defects, was repeated in HSE06 in a cell about twice as large, at one k-point. In gaps over 2 eV the levels moved by 0.3% of the gap on average, the relaxation energies by 1.5% of their mean and the barriers by 5% of theirs. In narrower gaps those were 1.3%, 7% and 27%, the last mostly in a few cases. Cross-sections typically moved under twofold, but at worst by over 10⁵ (in Ge). By the later, fuller set of those repeats, about one in nine distances between the minima, and one in seven Huang–Rhys factors, moved by 10% or more. Searching 26 crossings in all coordinates changed their barriers by about 20% of their mean, and lowered 5 by over 0.1 eV. In a small cell, VASP's HSE06 repeated 172 sums of the two relaxation energies to 0.3% of their mean in the wider gaps, and to 0.5% in the narrower. In one more it ended in another electronic state, and was 55% higher. A barrier that rests on an extended curve is rough. Searching 61 defects again, with three times the random moves, found a lower state at 7 of their 183 stable charges (4%).", "definitions": "Q is the mass-weighted distance along the straight line from the higher charge's minimum (x = 0) to the lower's (x = 1). A charge's relaxation energy is its energy at the other's structure above its own minimum. Its phonon energy is from the cell's curvature along Q about that minimum, and its Huang–Rhys factor counts the phonons in its relaxation. A barrier on the curves is the least classical energy at which the two states meet, with the carrier at its band's edge. Tunnelling or a crossing off the line can make a real activation energy far lower, and a repulsive centre's field adds to it. Marcus's is (released − λ)²/4λ, for the mean relaxation energy λ, where the two are within twofold. A capture is inverted if it releases more than the final charge's relaxation energy. Light's energies are vertical ones, between the level and that band's edge. They're given where they lie in the gap and both charges keep the carrier on the defect, and don't show that it glows. A width is at half height, for a Gaussian. It takes one vibration along the line for all those in the cell, and so is narrower than they would give wherever soft and stiff ones both take part. A cross-section is for direct capture by many phonons alone, into one final structure, and is the coefficient over √(3kT/m), with the density-of-states mass. It leaves out capture through excited or hydrogen-like states, other vibrations, Auger capture and light, so a real one can be far larger. The carrier is taken to be in its band, though many oxides trap holes by themselves. A host's atom between the sites, with an empty site beside it, has sometimes just swung aside by about 1 Å, with its bonds whole. A small v is a vacancy.", "notes_with_values_in_HSE06_unless_they_name_another_method": ["In this host HSE06 traps a hole with no defect, about 0.24 eV from its band's edge. So a defect binds one only by as much as its level is deeper than that.", "Some of these results are doubtful; see the notes after them."], "band_gap_eV": {"HSE06": 4.21, "DD-r²SCAN": 5.54, "HISS": 5.39, "r²SCAN": 3.02}, "level_above_valence_band_eV": {"HSE06": 0.9, "DD-r²SCAN": 1.64, "HISS": 1.44, "r²SCAN": 0.23}, "distance_between_the_minima_u½Å": {"HSE06": 2.52, "DD-r²SCAN": 2.62, "HISS": 2.7, "r²SCAN": 2.11}, "longest_move_of_an_atom_Å": {"HSE06": 0.26, "DD-r²SCAN": 0.23, "HISS": 0.23, "r²SCAN": 0.21}, "part_of_each_relaxation_energy_from_ions_beyond_the_cell_eV": 0.3, "states": [{"charge": 1, "net_spin_μB": 1, "structure_in_HSE06": "One Be lies 0.44 Å from a 4-fold site of Ga, with 4 O at 1.56 to 1.65 Å. One Be lies on a 4-fold site of Ga, with 4 O at 1.63 to 1.76 Å. Those two atoms are 3.23 Å apart. Of the host's other atoms, these have drawn together: O–O from 2.95 to 1.49 Å. Of the host's other atoms, these have drawn apart: Ga–O from 1.94 to 2.53 Å and Ga–O from 1.94 to 2.97 Å.", "relaxation_is_a_rough_one_from_an_extended_curve_in": "r²SCAN", "relaxation_energy_eV": {"HSE06": 1.06, "DD-r²SCAN": 1.34, "HISS": 1.45, "r²SCAN": 0.76}, "phonon_energy_meV": {"HSE06": 36, "DD-r²SCAN": 37, "HISS": 37, "r²SCAN": 31}, "Huang_Rhys_factor": {"HSE06": 25.0, "DD-r²SCAN": 32.0, "HISS": 35.0, "r²SCAN": 19.0}}, {"charge": 0, "net_spin_μB": 0, "structure_in_HSE06": "One Be lies 0.39 Å from a 4-fold site of Ga, with 4 O at 1.57 to 1.70 Å. One Be lies on a 4-fold site of Ga, with 4 O at 1.63 to 1.87 Å. Those two atoms are 3.27 Å apart. Of the host's other atoms, these have drawn together: O–O from 2.95 to 1.48 Å. Of the host's other atoms, these have drawn apart: Ga–O from 1.94 to 2.60 Å and Ga–O from 1.94 to 2.96 Å.", "relaxation_energy_eV": {"HSE06": 1.51, "DD-r²SCAN": 1.59, "HISS": 1.66, "r²SCAN": 1.15}, "phonon_energy_meV": {"HSE06": 40, "DD-r²SCAN": 42, "HISS": 42, "r²SCAN": 40}, "Huang_Rhys_factor": {"HSE06": 34.0, "DD-r²SCAN": 35.0, "HISS": 36.0, "r²SCAN": 25.0}}], "electron_capture": {"reaction": "Be_Ga–Be_Ga(+1) + e⁻ → Be_Ga–Be_Ga(0)", "centre": "attractive", "energy_released_eV": {"HSE06": 3.31, "DD-r²SCAN": 3.9, "HISS": 3.95, "r²SCAN": 2.79}, "Marcus's_barrier_eV": {"HSE06": 0.8, "DD-r²SCAN": 1.01, "HISS": 0.93, "r²SCAN": 0.88}, "emitted_light_eV": {"HSE06": 1.8, "DD-r²SCAN": 2.31, "HISS": 2.29, "r²SCAN": 1.64}, "its_width_at_0_K_eV": {"HSE06": 0.66, "DD-r²SCAN": 0.65, "HISS": 0.65, "r²SCAN": 0.62}, "absorbed_light_that_frees_the_carrier_eV": {"DD-r²SCAN": 5.25}, "doubts_on_the_cross_section": "The coupling along the line is very weak, as it is where symmetry forbids it, so other vibrations, or a band just past the edge, may carry the capture. With the coupling at Be_Ga–Be_Ga(0) instead, HSE06 gives 4.2e-21 cm², though that coupling may be another orbital's. An attractive centre often captures much faster through its hydrogen-like states.", "direct_multiphonon_cross_section_at_300_K_cm²": {"HSE06": 3e-23, "DD-r²SCAN": "under 1e-24", "HISS": "under 1e-24", "r²SCAN": 6.6e-23}, "in_HSE06": {"coupling_eV_per_u½Å": 0.0005, "coupling_taken_at": "Be_Ga–Be_Ga(+1)", "Sommerfeld_factor_at_300_K": 7.7, "coefficient_at_300_K_cm³_per_s": 6.7e-16, "cross_section_cm²": {"150 K": 3.7e-24, "450 K": 2e-22}, "its_activation_energy_near_300_K_eV": 0.11}}, "hole_capture": {"reaction": "Be_Ga–Be_Ga(0) + h⁺ → Be_Ga–Be_Ga(+1)", "centre": "neutral", "energy_released_eV": {"HSE06": 0.9, "DD-r²SCAN": 1.64, "HISS": 1.44, "r²SCAN": 0.23}, "barrier_rests_on_an_extended_curve_in": "HSE06, DD-r²SCAN and r²SCAN", "barrier_on_the_curves_eV": {"HSE06": 0.01, "DD-r²SCAN": 0.03, "HISS": 0.0}, "Marcus's_barrier_eV": {"HSE06": 0.03, "DD-r²SCAN": 0.0, "HISS": 0.0, "r²SCAN": 0.14}, "emitted_light_eV": {"DD-r²SCAN": 0.29}, "absorbed_light_that_frees_the_carrier_eV": {"HSE06": 2.41, "DD-r²SCAN": 3.23, "HISS": 3.1, "r²SCAN": 1.38}, "doubts_on_the_cross_section": "A value over 1.1e-14 cm² passes what s-wave scattering allows at 300 K, so it only shows that the capture is very fast.", "direct_multiphonon_cross_section_at_300_K_cm²": {"HSE06": 3.2e-14, "DD-r²SCAN": 3.3e-14, "HISS": 5.9e-14, "r²SCAN": 1e-15}, "its_range_among_the_hybrids_in_decades": 0.3, "in_HSE06": {"coupling_eV_per_u½Å": 0.044, "coupling_taken_at": "Be_Ga–Be_Ga(+1)", "Sommerfeld_factor_at_300_K": 1.0, "coefficient_at_300_K_cm³_per_s": 1.9e-07, "cross_section_cm²": {"150 K": 4.8e-14, "450 K": 2.5e-14}, "its_activation_energy_near_300_K_eV": -0.02}}, "agreement_between_methods": {"the_level_lies": {"in the gap's lower half": "HSE06, DD-r²SCAN, HISS and r²SCAN"}, "the_lower_barrier_on_the_curves_is": {"the hole's": "HSE06, DD-r²SCAN, HISS and r²SCAN"}, "the_electron's_capture_is": {"inverted": "HSE06, DD-r²SCAN, HISS and r²SCAN"}, "the_hole's_capture_is": {"not inverted": "HSE06, HISS and r²SCAN", "inverted": "DD-r²SCAN"}, "range_of_λ_among_the_hybrids_as_percent_of_its_mean": 19}, "atoms_in_HSE06": {"orbital_that_takes_the_carrier": "By Löwdin's projections at x = 0.5 and one k-point, which can make like atoms differ, it has 57% on O8 (mostly p) and 25% on O2 (mostly p), and 1% on the half of the atoms that is furthest from the defect.", "bonds_and_near_distances_that_change_most_Å_from_+1_to_0": ["O2–O8 2.35 → 2.78", "O8–Ga1 2.102 → 1.924", "O7–Be2 1.725 → 1.873", "O8–Be2 1.756 → 1.626", "Ga1–O9 1.972 → 2.066", "O5–Ga3 2.163 → 2.075", "Ga2–O8 1.904 → 1.818"], "columns": "atom | place at x = 0, in Å from the defect's middle | move to x = 1, in Å | moments at x = 0 and 1, in μB | Bader charges likewise", "nearest_atoms": ["Be1 | 0.76 0.11 1.42 | -0.02 0.03 0.06 | 0.00 0.00 | 1.75 1.75", "Be2 | -0.76 -0.11 -1.42 | 0.13 0.09 -0.07 | 0.01 0.00 | 1.76 1.76", "O1 | 2.01 0.01 0.49 | -0.03 0.00 0.02 | 0.00 0.00 | -1.47 -1.47", "O2 | -0.17 1.41 1.26 | -0.03 -0.01 0.26 | 0.27 0.00 | -1.28 -1.46", "O3 | 0.16 -1.42 -1.11 | 0.02 0.01 -0.03 | 0.00 0.00 | -1.45 -1.44", "O4 | 0.05 -1.29 1.89 | 0.03 0.01 0.07 | 0.00 0.00 | -0.83 -0.83", "O5 | 0.76 -0.52 2.94 | 0.09 -0.05 0.07 | 0.01 0.00 | -0.76 -0.76", "O6 | -1.09 0.03 -3.04 | -0.03 -0.02 -0.05 | 0.03 0.00 | -1.44 -1.45", "O7 | -2.02 -0.07 -0.24 | 0.01 0.01 0.03 | 0.00 0.00 | -1.43 -1.40", "O8 | 0.14 1.35 -1.07 | 0.06 0.00 -0.16 | 0.64 0.00 | -0.98 -1.44", "Ga1 | 2.23 1.47 -0.86 | -0.14 -0.01 -0.03 | 0.00 0.00 | 2.04 2.04", "Ga2 | -0.76 2.98 -1.48 | 0.06 -0.07 -0.01 | 0.01 0.00 | 1.98 1.98", "Ga3 | 0.74 -1.66 4.79 | 0.01 0.00 -0.01 | 0.00 0.00 | 2.05 2.05", "O9 | 4.09 1.50 -0.20 | -0.05 0.00 0.01 | 0.00 0.00 | -1.35 -1.35"]}, "curves_in_HSE06": {"columns": "x | Q in u½Å | the cell's energy in eV above its own minimum, of Be_Ga–Be_Ga(+1) | of Be_Ga–Be_Ga(0). Brackets mark a point that the curve leaves out, as one charge's electrons are changing their state there or before it, and a dash one that wasn't obtained.", "points": ["-1.42 | -3.59 | 2.639 | (6.934)", "-1.09 | -2.75 | 1.433 | (5.454)", "-0.74 | -1.88 | 0.625 | 3.832", "-0.39 | -0.97 | 0.158 | 2.373", "0.00 | 0.00 | 0.000 | 1.211", "0.25 | 0.63 | 0.059 | 0.675", "0.50 | 1.26 | 0.228 | 0.298", "0.75 | 1.89 | 0.482 | 0.074", "1.00 | 2.52 | (0.763) | 0.000", "1.34 | 3.39 | (1.063) | 0.140", "1.71 | 4.31 | – | 0.604", "2.07 | 5.23 | – | 1.407", "2.45 | 6.18 | – | 2.610"]}, "host_crystal": {"primitive_cell_Å": ["0.0000 3.0398 0.0000", "-1.3888 0.0000 5.6410", "6.1283 -1.5199 0.0022"], "supercell_matrix": [[-2, -2, -1], [-4, 1, 0], [1, -1, -2]], "nearest_image_Å": 12.6, "means_over_directions_in_r²SCAN": {"optical_permittivity": 3.78, "static_permittivity": 11.0, "mean_longitudinal_optical_phonon_meV": 80}, "masses_of_one_band_and_valley_in_HSE06": {"electron": {"density_of_states": 0.27, "harmonic_mean": 0.27}, "hole": {"density_of_states": 3.7, "harmonic_mean": 3.6}}}, "notes_on_the_results": {"notes_with_values_in_HSE06_unless_they_name_another_method": ["In r²SCAN the search's lowest Be_Ga–Be_Ga(+1) had a net spin of 3 μB, but that method's values here are at HSE06's spin.", "In r²SCAN the search's lowest Be_Ga–Be_Ga(0) had a net spin of 2 μB, but that method's values here are at HSE06's spin.", "In HSE06 the carrier changes its orbital on the defect between the minima. The curves keep to one orbital, so barriers beyond that change are less sure."]}, "run_times": ["HSE06 relaxation and search for lower electronic states in our DFT code, 3 runs (170 atoms): 21 to 38 s each on one H100.", "HSE06 in our DFT code: both charges' relaxations, the points of both curves, and the searches for lower electronic states (170 atoms): 218 s on one H100.", "HSE06 relaxation of the perfect supercell, and band edges in the primitive cell, in our DFT code (170 atoms): 19 s on one H200.", "HSE06 electron–phonon couplings with the band edges in our DFT code (170 atoms): 173 s on one H100.", "DD-r²SCAN in our DFT code: both charges' relaxations, the points of both curves, and the searches for lower electronic states (170 atoms): 264 s on one H100.", "DD-r²SCAN relaxation of the perfect supercell, and band edges in the primitive cell, in our DFT code (170 atoms): 17 s on one H200.", "HISS in our DFT code: both charges' relaxations, the points of both curves, and the searches for lower electronic states (170 atoms): 279 s on one H100.", "HISS relaxation of the perfect supercell, and band edges in the primitive cell, in our DFT code (170 atoms): 51 s on one H200.", "r²SCAN in our DFT code: both charges' relaxations, the points of both curves, and the searches for lower electronic states (170 atoms): 951 s on 32 vCPUs (AMD EPYC 9755).", "r²SCAN relaxation of the perfect supercell, and band edges in the primitive cell, in our DFT code (170 atoms): 20 s on 32 vCPUs (AMD EPYC)."]}